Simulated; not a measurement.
{"property": "core-level binding energies and their shifts (XPS)", "surface": "bare Si₀.₅Ge₀.₅(100), with buckled dimers (p(2×2))", "species": "HCOOH (formic acid), adsorbed whole. 1 of its O is bonded to 1 Si of the surface.", "structure_from": "r²SCAN+rVV10 in our DFT code relaxed it, after a search with a learned potential. It's the lowest structure found in which the adsorbate stays whole, and its reactions, which may lead lower, weren't searched for. In that functional it lies at -1.25 eV from the clean slab and the free adsorbate.", "series": ["Core levels after adsorption of HCOOH on the bare (100) faces of group IV, changing the crystal", "Core levels after adsorption of HCOOH on Si₀.₅Ge₀.₅(100), changing how the surface is ended"], "slab": "The slab was cut from the bulk crystal, with 7 atomic layers and an H-capped back. The lowest 2 layers and their H are held. Here its cell has 28 Si, 28 Ge, 18 H, 2 O and C in all, on 1.22 nm², which makes 0.82 of the added species per nm². The alloy is one random arrangement, with each layer half Ge and every dimer Si–Ge, whereas Ge gathers at a real face.", "definition": "A binding energy is the energy that takes one electron out of that atom's core shell, with the other electrons relaxed and the nuclei held, as in the main line of an X-ray photoelectron spectrum (XPS). It counts from the clean face's vacuum level, with the substrate's own lines held where they are on the clean face, as spectra are aligned in practice. A measured spectrum counts from the sample's Fermi level, and so lies several eV lower, so it's the distances between the lines here, the substrate's included, that compare with one. A shift is this line less the other, so that a positive one is a higher binding energy. Its initial-state part is the change in the depth of the shell's Kohn–Sham level without a hole, and its final-state part is the rest, which is negative where the hole is better screened. Satellites, multiplets and vibrations are left out.", "method": "Plane-wave PAW DFT in VASP 6.6.1, in r²SCAN, HSE06 and PBEsol, all on that one structure, with a cutoff of 450 eV, real-space projectors, Gaussian smearing of 0.05 eV, a shifted 2×2 mesh, and the Coulomb kernel cut off across the vacuum. The PAW files are Si_GW, Ge_d, H, O and C. Each energy is the difference of two self-consistent total energies, with and without the hole (ΔSCF). The hole is spherical and has no spin, and the rest of the core is frozen. The runs have no spin. The electron leaves the slab. Our own classical correction turns the thin slab, with a hole in every cell, into a thick solid with one hole. It treats the hole as a charge in a layered dielectric (after Komsa and Pasquarello, Phys. Rev. Lett. 110, 095505, 2013), whose permittivity is the slab's own answer to a field in r²SCAN. With a hole the bands' fillings are held, with few or no empty bands, so VASP's warnings of too few bands and of their order are expected. The energy is minimised until a step gains under 3 meV, or for at most 16 steps (twice, if those still gain over 30), in PBEsol from the ground state's orbitals, and then in each other functional from the last one's. That aims at the state which grows out of the ground state, though where the hole pulls an empty level down, electrons can drift into it. Ge's 3d shell is in the valence, so a hole in its 3p shell stands in for one in 3d. HSE06 took one point of that mesh, plus r²SCAN's change from there to the whole mesh. Charges are Bader's, from critic2, and count the hole's own. They're only a rough guide to a shift, since a hole makes its atom's basin swell, and the border between two atoms of one element moves easily. So a species' gain of Bader electrons overstates what the hole draws from the slab, most of all where its atom is bonded to the surface. A bond here is a distance within about 0.4 Å of the sum of two covalent radii.", "scale": "The calculation gives only differences, so each functional is made to match one measured line of each element, which no shift depends on: O 1s at 539.9 eV in H2O gas (as given by Ozaki et al., 2016); C 1s at 290.84 eV in CH4 gas (as given by Wang and Chong, 2025); Si 2p3/2 at 107.1 eV in SiH4 gas (our estimate from the 107.3 eV that Ozaki et al., 2016 give for Si 2p, which we take for the doublet's centre); Ge 3d5/2 at 36.85 eV in GeH4 gas (our estimate from the unresolved doublet's 36.9 eV in Perry and Jolly, 1973, on a later calibration).", "known_errors": "Our lab check was on bare and ended faces of Si, Ge, diamond and SiC, small organic molecules on Si and Ge, and bare III–V faces. r²SCAN missed 31 measured shifts between two lines of one element in one sample by 0.12 eV on average, or 25% of their mean size (HSE06 by 0.12 eV and PBEsol by 0.14 eV), and by 0.6 at most, and had the right sign in 24 of the 25 of 0.2 eV or more. It missed 6 distances between lines of unlike elements by 0.17 eV on average, or 0.06% (HSE06 by 0.16 eV and PBEsol by 0.24 eV), and by 0.3 at most. In a change of those from one species or surface to another it missed by 0.23 eV, or 25% of the changes' mean size. That met our own marks. On the molecules by which we chose the PAW files, r²SCAN's shifts differed on average from those of all-electron PySCF, whose whole core relaxes, by 0.03 eV for O (2%; 8 molecules; 0.05 eV in the final-state part alone), 0.05 eV for C (1%; 10 molecules; 0.03 eV in the final-state part alone), 0.18 eV for Si (7%; 6 molecules; 0.11 eV in the final-state part alone) and 0.04 eV for Ge (1%; 5 molecules; 0.10 eV in the final-state part alone). In tests on a few insulators and semiconductors, a line moved by 0.03 eV on average and 0.16 at most with the holes twice as far apart, at the same coverage (21 holes, in PBEsol); by 0.03 eV on average and 0.10 at most with a thicker slab (9 holes, in PBEsol); by 0.01 eV on average and 0.08 at most with a finer k-mesh (15 holes, in PBEsol); by 0.03 eV on average and 0.13 at most with a cutoff of 600 eV and exact projectors (9 holes, in r²SCAN). Between our thin slabs of one compound, the distance of the substrate's own lines from each other varies by up to about 0.4 eV (0.7 in SrTiO₃). No shift of a surface species from a free molecule was checked against measurements, and such a one also has the error of the face's vacuum level. The lines are for this coverage, and include the field of the species in the other cells. In three PBEsol tests outside metals, a quarter of the coverage moved a line by 0.14 to 0.37 eV, or 14 to 27% of the species' change to the vacuum level. A line also depends on its structure: bonds 0.02 Å shorter moved one molecule's Hf 4f by 0.22 eV.", "substrate": {"about": "Its own lines are of a hole on one atom near the clean slab's middle, which is only 4 Å under its outermost atoms, moved by their initial-state shifts to the mean of that element's atoms there.", "binding_energy_eV": {"Si 2p3/2": {"r²SCAN": 104.21, "HSE06": 104.23, "PBEsol": 104.29}, "Ge 3d5/2": {"r²SCAN": 33.92, "HSE06": 33.94, "PBEsol": 33.93}}, "standard_deviation_of_those_atoms'_levels_in_r²SCAN_eV": {"Si": 0.13, "Ge": 0.08}, "electronic_permittivity_in_the_slab's_middle_in_r²SCAN": 13.4, "change_of_the_vacuum_level_from_the_clean_face's_in_r²SCAN_eV": -0.69}, "lines": [{"line": "O 1s", "atom": "O1", "which_is": "O in HCOOH, bonded to C, and to Si of the surface", "atoms_like_it_with_itself": 1, "bond_lengths_ang": {"C": [1.25], "surface Si": [1.83]}, "height_over_the_clean_face's_outermost_heavy_atom_ang": 1.0, "doubt": "Its energy was slow to settle, probably as electrons drifted into a level that the hole pulls down. So every functional's value may include some or all of that transfer, and a measured line may be split, or lie higher. ", "binding_energy_eV": {"r²SCAN": 538.72, "HSE06": 538.78, "PBEsol": 538.63}, "shifts": [{"from": "free HCOOH's O bonded to C", "eV": {"r²SCAN": -0.16, "HSE06": -0.1, "PBEsol": -0.33}, "initial-state_part_in_r²SCAN_eV": 2.95, "final-state_part_in_r²SCAN_eV": -3.11}], "in_r²SCAN": {"bader_charge_without_and_with_the_hole_e": [-1.35, -0.81], "species'_gain_of_bader_electrons_with_the_hole": 0.44, "correction_for_the_hole's_images_already_included_eV": 2.37}}, {"line": "C 1s", "atom": "C2", "which_is": "C in HCOOH, bonded to H and 2 O", "atoms_like_it_with_itself": 1, "bond_lengths_ang": {"H": [1.09], "O": [1.25, 1.28]}, "height_over_the_clean_face's_outermost_heavy_atom_ang": 2.1, "doubt": "Its energy was slow to settle, probably as electrons drifted into a level that the hole pulls down. So every functional's value may include some or all of that transfer, and a measured line may be split, or lie higher. ", "binding_energy_eV": {"r²SCAN": 293.22, "HSE06": 293.61, "PBEsol": 292.86}, "shifts": [{"from": "free HCOOH's C bonded to H and 2 O", "eV": {"r²SCAN": -2.51, "HSE06": -2.3, "PBEsol": -2.72}, "initial-state_part_in_r²SCAN_eV": 2.3, "final-state_part_in_r²SCAN_eV": -4.81}], "in_r²SCAN": {"bader_charge_without_and_with_the_hole_e": [1.62, 0.4], "species'_gain_of_bader_electrons_with_the_hole": 0.87, "correction_for_the_hole's_images_already_included_eV": 2.22}}, {"line": "O 1s", "atom": "O3", "which_is": "O in HCOOH, bonded to H and C", "atoms_like_it_with_itself": 1, "bond_lengths_ang": {"H": [1.05], "C": [1.28]}, "height_over_the_clean_face's_outermost_heavy_atom_ang": 2.5, "doubt": "Its energy was slow to settle, probably as electrons drifted into a level that the hole pulls down. So every functional's value may include some or all of that transfer, and a measured line may be split, or lie higher. ", "binding_energy_eV": {"r²SCAN": 538.89, "HSE06": 538.96, "PBEsol": 538.75}, "shifts": [{"from": "free HCOOH's O bonded to H and C", "eV": {"r²SCAN": -1.87, "HSE06": -1.79, "PBEsol": -2.02}, "initial-state_part_in_r²SCAN_eV": 1.56, "final-state_part_in_r²SCAN_eV": -3.43}], "in_r²SCAN": {"bader_charge_without_and_with_the_hole_e": [-1.2, -0.73], "species'_gain_of_bader_electrons_with_the_hole": 0.61, "correction_for_the_hole's_images_already_included_eV": 2.5}}, {"line": "Si 2p3/2", "atom": "Si4", "which_is": "surface Si bonded to 2 Si and Ge, and to O of the species", "atoms_like_it_with_itself": 1, "bond_lengths_ang": {"Si": [2.35, 2.36], "Ge": [2.49], "species O": [1.83]}, "height_over_the_clean_face's_outermost_heavy_atom_ang": -0.7, "binding_energy_eV": {"r²SCAN": 105.09, "HSE06": 105.14, "PBEsol": 105.1}, "shifts": [{"from": "the substrate's own line", "eV": {"r²SCAN": 0.88, "HSE06": 0.91, "PBEsol": 0.81}, "initial-state_part_in_r²SCAN_eV": 0.66, "final-state_part_in_r²SCAN_eV": 0.22}], "in_r²SCAN": {"bader_charge_without_and_with_the_hole_e": [0.31, -0.34], "correction_for_the_hole's_images_already_included_eV": 2.24}}], "agreement_of_the_functionals": {"shifts_whose_sign_they_agree_on": 3, "shifts_whose_sign_they_disagree_on": 0, "other_shifts_within_0.1_eV_of_zero_in_one_or_more": 1, "their_mean_span": "0.25 eV, or 18% of the shifts' mean size"}, "clean_face's_top_atoms'_binding_energies_in_r²SCAN_eV": ["Si bonded to 3 Ge, 0.9 Å deep: 104.36", "Si bonded to Si and 2 Ge, 0.9 Å deep: 104.31", "Si bonded to 2 Si and Ge, 0.9 Å deep: 104.28", "Si bonded to Si and 3 Ge, 1.6 Å deep: 104.17"], "structure": {"about": "In Å, with z along the outward normal. The atoms with lines are numbered, and the rest of the species and the slab's nearest atoms follow.", "cell_ang": [[11.067, 0.0, 0.0], [0.0, 11.067, 0.0], [0.0, 0.0, 23.0]], "atoms": ["O1 0.00 0.00 0.00", "C2 0.38 -0.23 1.17", "O3 1.28 -1.05 1.55", "Si4 0.53 -0.63 -1.64", "H 1.73 -1.56 0.75", "H -0.11 0.32 1.97", "Ge 2.35 -2.26 -1.13", "Si 1.48 1.27 -2.67", "Si -1.40 -1.62 -2.56", "Si 2.72 -0.08 -4.15", "Ge -0.07 -2.82 -4.14"]}, "run_times": ["the ground state of a slab in VASP, in PBEsol and then r²SCAN, with its answer to a field (77 atoms): 676 s on 16 vCPUs (Intel Xeon).", "the ground state of a slab in VASP, in PBEsol and then r²SCAN and then HSE06 (77 atoms): 801 s on 16 vCPUs (AMD EPYC).", "a core hole of a slab in VASP, in PBEsol and then r²SCAN, 4 runs (77 atoms): 394 to 674 s each on 16 vCPUs (AMD EPYC, Intel Xeon).", "a core hole of a slab in VASP, in PBEsol and then r²SCAN and then HSE06, 4 runs (77 atoms): 868 to 1,682 s each on 16 vCPUs (AMD EPYC, Intel Xeon)."]}